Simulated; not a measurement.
{"formula": "Ca3AgAl3Ge2", "space_group": "P-62m", "property": "surface energy and work function", "of": {"face": "(1 1 -2 1)", "terminations": ["2 Ge, with 2 Ca at 0.20 Å beneath it as cut", "AgAl, with Ca at 0.43 Å beneath it as cut"]}, "method": {"name": "r²SCAN on a slab", "program": "dft", "known_error": "In our r²SCAN tests, work functions were 0.2 eV too low on average and up to 0.7 (37 faces of 16 crystals), and five elements' mean surface energies within 21% of measurement; compounds' are untested."}, "notes": ["The surface stress is rough: in our test on one face of a metal, it went from 0.8 to 1.9 N/m with the mesh and the thickness.", "The cut breaks 13.1 Ca–Al (3.23 to 3.42 Å), 8.7 Ca–Ge (3.05 Å), 5.8 Ca–Ca (3.61 Å), 4.4 Ag–Al (2.78 Å), 2.9 Al–Al (2.89 Å), 2.9 Al–Ge (2.73 Å) and 1.5 Ca–Ag (3.00 Å) bonds per nm², for the two new faces together.", "The slab's two sides differ, so its energy and stress are their means, and any pair of numbers is in the order of the terminations.", "The slab is bare and stoichiometric. A learned potential (PET-OMat) chose its cut and starting positions, from which r²SCAN relaxed it, with its middle held. A reconstruction may have been missed, and no other thickness was tried."], "values": {"mean_surface_energy_J_per_m2": 0.99, "work_function_eV": [3.78, 3.64], "mean_tensile_surface_stress_averaged_over_directions_N_per_m": 0.9, "outer_atoms_move_out_from_slab_middle_A": [{"Ge": 0.04}, {"Ag": -0.18, "Al": -0.16}]}, "structure": {"cell": {"a": 7, "c": 4.448}, "sites": [["Ca", "3f", 0.4281, 0, 0], ["Ag", "1a", 0, 0, 0], ["Al", "3g", 0.7618, 0, 0.5], ["Ge", "2d", "1/3", "2/3", 0.5]], "relaxed_in": "r²SCAN", "starting_structure": "a calculated one from the Alexandria database", "slab": {"atoms": 36, "thickness_A": 11.0, "surface_cell": {"a": 8.29, "b": 8.29, "gamma": 93.9}}}, "ground_state": {"method": "r²SCAN", "program": "dft", "energy_above_hull_meV_per_atom": 0, "magnetic_order": "none"}, "notes_on_the_results": {"notes": ["Another cut of this face gives 1.05 J/m², as the mean of its two sides."]}, "run_times": {"this_property": ["The learned potential PET-OMat, first guess at the structure, which DFT may not use (9 atoms): 10 s on 4 vCPUs (Intel Xeon).", "The learned potential PET-OMat, screening and relaxations of candidate slabs, 3 runs (at most 112 atoms): from 30 s (1 face) to 4.2 min (11 faces) on 16 vCPUs (AMD EPYC), summing to 5.2 min.", "r²SCAN relaxation in a fixed cell, 4 runs (cell with vacuum): from 47 s (27 atoms, 36 k-points, 4 steps) to 5.0 min (72 atoms, 15 k-points, 6 steps) on 16 vCPUs (Intel Xeon), summing to 7.9 min.", "r²SCAN single point, 5 runs: from 27 s (27 atoms, 64 k-points, cell with vacuum) to 3.6 min (72 atoms, 28 k-points, cell with vacuum) on 16 vCPUs (Intel Xeon), summing to 8.7 min.", "r²SCAN single point, 3 runs (9 atoms): from 35 s (960 k-points) to 2.1 min (1,176 k-points) on 4 vCPUs (Intel Xeon), summing to 4.2 min.", "Together these used 6.1 vCPU-hours.", "These runs were for 4 cuts of its faces together."]}}